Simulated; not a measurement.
{"formula": "BN", "space_group": "R3m", "property": "one free layer's structure and bands, and the energy to peel it off the crystal", "method": {"name": "r²SCAN+rVV10, with HSE06 for the gap that is marked so", "program": "dft", "known_error": "In our tests its exfoliation energies lay within the wide scatter of measurements for three crystals and 35% under the one measurement for a fourth, the gaps of 11 monolayers were on average a fifth narrower than tunnelling spectra give on a substrate (which itself narrows them), and the ionisation energies of three dichalcogenides were within 0.15 eV of the usual values on a substrate, so that with the narrow gaps their affinities came out 0.4 to 0.6 eV too large, while wide-gap BN's ionisation energy was 1.5 eV too small. Those tests were all without HSE06."}, "notes": ["The layer's values leave out spin–orbit coupling.", "The shortest contact between the crystal's layers is B–N.", "The layer was relaxed with about 14 Å of vacuum between its images, keeping its symmetry, and wasn't tested for distortions or unstable vibrations. Its cell is converged to about 0.3% by its stress, with any steps made between relaxations in fixed cells.", "The space group and the ground state are the bulk crystal's, as are the sizes of the errors in the later notes, though their warnings about the method hold for the layer too.", "The remaining notes are on the crystal's structure and ground state.", "The gap in r²SCAN+rVV10 is typically 20 to 30% too narrow, by our tests."], "caution": "Some of these results are doubtful; see the notes after them.", "values": {"exfoliation_energy_meV_per_Å2": 22.1, "exfoliation_energy_meV_per_atom": 60, "layer_band_gap_eV": 5.2, "layer_gap_is_direct": false, "layer_least_direct_gap_eV": 5.36, "layer_valence_top_at": "K", "layer_conduction_bottom_at": "Γ", "layer_band_gap_hse06_eV": 5.65, "layer_ionisation_energy_eV": 6.04, "layer_electron_affinity_eV": 0.84, "layer_magnetic_order": "none", "layer_thickness_between_outermost_nuclei_Å": 0.0, "layer_strain_when_freed_percent": 0.0, "layer_spacing_in_the_crystal_Å": 3.25, "shortest_contact_between_layers_Å": 3.25}, "structure": {"free_layer": {"layer_group_in_its_standard_setting": "p-6m2", "cell": {"a": 2.5, "b": 2.5, "gamma": 120.0}, "columns": ["element", "x", "y", "height_Å"], "atoms": [["B", 0.6667, 0.3333, 0.0], ["N", 0.0, 0.0, 0.0]], "relaxed_in": "r²SCAN+rVV10"}, "bulk_crystal": {"cell": {"a": 2.5, "c": 9.759}, "sites": [["B", "3a", 0, 0, 0], ["N", "3a", 0, 0, 0.333]], "relaxed_in": "r²SCAN+rVV10", "starting_structure": "a calculated one from the Materials Project"}}, "ground_state": {"method": "r²SCAN+rVV10", "program": "dft", "energy_above_hull_meV_per_atom": 0, "magnetic_order": "none"}, "notes_on_the_results": {"notes": ["Where the edges lie is less sure than the gap, since other valleys may come close.", "In HSE06, by the DFT code, at the same positions and without spin–orbit coupling, the layer's gap is 5.65 eV, indirect by 0.46 eV. The crystal's gap in HSE06 is 5.40 eV.", "The lowest empty level lies so near the vacuum's that it may be a diffuse state, which spreads out from the layer's faces. Its depth, and so the gap and the affinity, can depend much on the functional."]}, "run_times": {"this_property": ["r²SCAN+rVV10 single point, 4 runs (2 atoms): from 3 s to 5 s (both of those: 9×9×9 k-mesh) on 4 vCPUs (AMD EPYC), summing to 16 s.", "r²SCAN+rVV10 relaxation in a fixed cell, 2 runs (2 atoms, 81 k-points, cell with vacuum, 2 steps): 4 s each on 4 vCPUs (AMD EPYC).", "r²SCAN+rVV10 single point with band energies, 2 runs (2 atoms, 81 k-points, cell with vacuum): 4 s (bands at 9 k-points) and 5 s (bands at 79 k-points) on 4 vCPUs (AMD EPYC).", "HSE06 single point with band energies, 2 runs (2 atoms): 5 s (128 k-points, bands at 2 k-points, cell with vacuum) and 5 s (320 k-points, bands at 6 k-points) on 16 vCPUs (AMD EPYC).", "Together these used 4.9 vCPU-minutes."]}}